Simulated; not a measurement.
{"material": "TiNi₃ on Ge(110)", "family": "metallic compounds on silicon and germanium", "design": {"semiconductor": "Ge", "face": "(110)", "contact": "TiNi3"}, "name": "TiNi₃ on Ge(110)", "semiconductor": "Ge", "semiconductor_face": "(110)", "contact": "TiNi3", "contact_structure": "relaxed from COD 1010452", "contact_space_group": "P6_3/mmc", "spin": "none, so any magnetic order is left out", "terminating_element": null, "segregated_element": null, "method": "Periodic cells of alternating semiconductor and contact, each with two interfaces and its own orientation of the contact, which takes the strain. The learned potential PET-MAD chose each cell's endings and arrangement. Our DFT code then relaxed all but the semiconductor's middle in r²SCAN (PAW, 480 eV). A barrier joins r²SCAN's Fermi level to the bulk's HSE06 band edges through the electrostatic potential in that middle, with spin–orbit coupling in the valence edge. It and the interface energy are means of the cell's two interfaces. The interface energy is against the bulk semiconductor and the strained contact, whose strain energy is the learned potential's, at the chemical potentials given, which are in the middle of any range that is left free, and against the pure element for any added atoms. That with no reservoir has each cell at the potentials that favour it least, of those that the two crystals allow. A relaxation has settled once its forces are under 0.12 eV/Å and the next step promises under 0.03 eV, or once they are under 0.35 eV/Å and two steps have gained under 0.03 eV.", "check_against_measurements": {"summary": "This method failed its comparison with measurements on such contacts. Against published barriers of 12 compound contacts on Si and Ge, half of them sputtered nitrides and most with one reading, it was 0.30 eV off (root mean square). The difference between two contacts was 0.36 eV off, which is worse than the 0.26 eV of predicting none, and had the right sign in only 7 of 18 pairs that differ by 0.2 eV or more. Three of the nitrides, including the worst miss, had an amorphous layer at the interface, which the calculation lacks, but it fails without them too. SiGe and interface energies are unchecked. So these values are this method's, and aren't known to be a real contact's.", "properties": {}}, "known_limit": "In the comparison with measurements, six of the seven contacts on Ge whose electron barriers were calculated under 0.35 eV measure 0.49 to 0.60 eV. So a low calculated electron barrier on Ge, or a high one for holes, is probably not a real contact's.", "notes": ["every interface is clean and at 0 K; the search lets the outer 3 to 4 Å of each crystal mix, which for a reactive metal can take up most or all of the contact, as that may be only 11 Å thick", "the search is short and can miss the lowest arrangement, and the barriers have no image lowering or band bending", "the k-mesh is shifted to leave out the zone's centre, so states at a band's very edge aren't sampled; a negative barrier means that the Fermi level lies in the band, and its size is rough", "VASP supplied the band edges' small steps from the k-mesh to the true extrema, and the spin–orbit shift"], "caution": "Some of these results are doubtful; see the notes after them.", "electron_barrier_eV": 0.35, "hole_barrier_eV": 0.31, "hse06_band_gap_eV": 0.65, "interface_energy_J_per_m2": 0.9, "interface_energy_with_no_reservoir_J_per_m2": 1.09, "values_are": "means over the cells", "cells_without_a_result": 0, "barrier_standard_error_eV": 0.14, "barrier_standard_error_is": "from the 0.14 eV by which such a contact's cells usually scatter", "chemical_potentials_against_the_elements_eV": {"Ge": 0.0, "Ti": -0.94, "Ni": -0.31}, "cells": [{"contact_face": "(10-11)", "contact_strains_percent": [2.9, -6.1], "area_angstrom2": 91.1, "formula": "Ge112Ni95Ti34", "electron_barrier_eV": 0.35, "hole_barrier_eV": 0.31, "interface_energy_J_per_m2": 0.9, "rough_electron_barriers_at_the_semiconductors_upper_and_lower_faces_from_the_field_in_its_middle_eV": [0.43, 0.27], "k_mesh": [4, 4, 1], "largest_force_eV_per_angstrom": 0.048, "relaxation_settled": true, "thickest_mixed_layer_angstrom": 2.1, "contact_atoms": 129, "contact_atoms_over_3.6_angstrom_from_the_semiconductors": 83, "structure_from_the_learned_potential": {"lattice_angstrom": [[8.027, 5.676, 0.0], [-8.027, 5.676, 0.0], [4.788, 0.532, 43.999]], "species": ["Ni", "Ni", "Ni", "Ni", "Ni", "Ti", "Ti", "Ni", "Ni", "Ni", "Ni", "Ni", "Ni", "Ni", "Ni", "Ni", "Ni", "Ni", "Ti", "Ti", "Ni", "Ni", "Ti", "Ti", "Ni", "Ni", "Ni", "Ni", "Ge", "Ti", "Ni", "Ni", "Ge", "Ti", "Ge", "Ge", "Ge", "Ge", "Ge", "Ni", "Ti", "Ge", "Ge", "Ge", "Ge", "Ge", "Ge", "Ge", "Ge", "Ge", "Ge", "Ge", "Ge", "Ge", "Ge", "Ge", "Ge", "Ge", "Ge", "Ge", "Ge", "Ge", "Ge", "Ge", "Ge", "Ge", "Ge", "Ge", "Ge", "Ge", "Ge", "Ge", "Ge", "Ge", "Ge", "Ge", "Ge", "Ge", "Ge", "Ge", "Ge", "Ge", "Ge", "Ge", "Ge", "Ge", "Ge", "Ge", "Ge", "Ge", "Ge", "Ge", "Ge", "Ge", "Ge", "Ge", "Ge", "Ge", "Ge", "Ge", "Ge", "Ge", "Ge", "Ge", "Ge", "Ge", "Ge", "Ge", "Ge", "Ge", "Ge", "Ge", "Ge", "Ge", "Ge", "Ge", "Ge", "Ge", "Ge", "Ge", "Ge", "Ge", "Ge", "Ge", "Ge", "Ge", "Ge", "Ge", "Ge", "Ge", "Ge", "Ge", "Ge", "Ge", "Ge", "Ge", "Ge", "Ge", "Ge", "Ge", "Ge", "Ge", "Ti", "Ge", "Ge", "Ge", "Ge", "Ni", "Ni", "Ni", "Ni", "Ni", "Ni", "Ni", "Ti", "Ni", "Ni", "Ti", "Ni", "Ni", "Ni", "Ni", "Ti", "Ti", "Ni", "Ni", "Ni", "Ni", "Ni", "Ti", "Ni", "Ti", "Ni", "Ti", "Ni", "Ti", "Ni", "Ni", "Ni", "Ni", "Ni", "Ti", "Ti", "Ni", "Ni", "Ni", "Ni", "Ni", "Ni", "Ni", "Ni", "Ni", "Ni", "Ni", "Ni", "Ti", "Ti", "Ni", "Ni", "Ni", "Ni", "Ni", "Ni", "Ti", "Ti", "Ti", "Ti", "Ni", "Ni", "Ni", "Ni", "Ni", "Ni", "Ti", "Ti", "Ni", "Ni", "Ni", "Ni", "Ni", "Ni", "Ni", "Ni", "Ni", "Ni", "Ni", "Ni", "Ti", "Ti", "Ni", "Ni", "Ni", "Ni", "Ni", "Ni", "Ti", "Ti", "Ti", "Ti", "Ni", "Ni"], "cartesian_positions_angstrom": [[1.408, 9.092, -16.516], [-0.658, 10.509, -16.497], [5.424, 6.258, -16.47], [3.371, 7.688, -16.48], [-4.24, 4.399, -16.267], [-6.274, 5.823, -16.237], [-2.265, 2.983, -16.199], [-0.25, 1.572, -16.204], [-0.231, 7.282, -16.207], [1.791, 5.816, -16.192], [-2.24, 8.646, -16.158], [3.785, 4.4, -16.122], [-3.865, 6.817, -15.967], [-1.876, 5.41, -15.945], [0.178, 3.973, -15.891], [2.098, 2.583, -15.868], [1.778, 7.644, -14.668], [5.786, 4.81, -14.651], [3.786, 6.209, -14.434], [-0.285, 8.982, -14.376], [-5.886, 4.319, -14.371], [0.025, 0.041, -14.282], [0.189, 5.87, -14.283], [-3.927, 8.501, -14.197], [-1.908, 7.083, -14.184], [-3.926, 2.931, -14.18], [-1.901, 1.486, -14.156], [2.124, 4.402, -14.163], [-3.644, 5.396, -14.136], [0.395, 2.435, -14.0], [-1.475, 4.016, -13.883], [-5.672, 6.682, -13.767], [2.2, 8.159, -12.48], [6.426, 5.372, -12.334], [-6.859, 5.022, -12.347], [3.836, 4.551, -12.227], [-1.859, 8.457, -12.228], [-2.58, 2.777, -12.214], [0.353, 4.371, -12.189], [-4.478, 4.446, -12.155], [-2.071, 5.656, -12.032], [2.224, 2.58, -12.011], [1.983, 7.151, -10.181], [-4.103, 5.539, -10.144], [-2.068, 1.486, -10.123], [0.051, 0.053, -10.106], [0.027, 5.635, -10.057], [3.97, 5.688, -10.039], [-2.053, 7.148, -10.003], [2.074, 1.455, -9.851], [2.021, 8.5, -8.086], [0.031, 9.958, -8.081], [-4.012, 4.267, -8.047], [-2.018, 2.837, -8.047], [4.016, 4.276, -8.027], [-0.012, 4.256, -8.023], [-1.991, 8.559, -8.006], [2.011, 2.897, -7.943], [2.007, 7.095, -6.02], [-2.007, 7.095, -6.02], [6.02, 7.095, -6.02], [-6.02, 7.095, -6.02], [-4.013, 5.676, -6.02], [0.0, 0.0, -6.02], [0.0, 5.676, -6.02], [4.013, 5.676, -6.02], [-4.013, 4.257, -4.013], [0.0, 9.932, -4.013], [0.0, 4.257, -4.013], [4.013, 4.257, -4.013], [-2.007, 8.514, -4.013], [2.007, 2.838, -4.013], [2.007, 8.514, -4.013], [-2.007, 2.838, -4.013], [-2.007, 7.095, -2.007], [-6.02, 7.095, -2.007], [2.007, 7.095, -2.007], [6.02, 7.095, -2.007], [-8.027, 5.676, -2.007], [4.013, 5.676, -2.007], [-4.013, 5.676, -2.007], [0.0, 5.676, -2.007], [0.0, 9.932, 0.0], [4.013, 4.257, 0.0], [-4.013, 4.257, 0.0], [0.0, 4.257, 0.0], [2.007, 2.838, 0.0], [-2.007, 2.838, 0.0], [-2.007, 8.514, 0.0], [2.007, 8.514, 0.0], [-6.02, 7.095, 2.007], [6.02, 7.095, 2.007], [-2.007, 7.095, 2.007], [2.007, 7.095, 2.007], [4.013, 5.676, 2.007], [0.0, 5.676, 2.007], [-8.027, 5.676, 2.007], [-4.013, 5.676, 2.007], [4.013, 4.257, 4.013], [0.0, 4.257, 4.013], [0.0, 9.932, 4.013], [-4.013, 4.257, 4.013], [-2.007, 2.838, 4.013], [2.007, 8.514, 4.013], [2.007, 2.838, 4.013], [-2.007, 8.514, 4.013], [6.02, 7.095, 6.02], [2.007, 7.095, 6.02], [-6.02, 7.095, 6.02], [-2.007, 7.095, 6.02], [0.0, 5.676, 6.02], [-4.013, 5.676, 6.02], [4.013, 5.676, 6.02], [0.0, 0.0, 6.02], [0.007, 9.909, 8.001], [-4.029, 4.249, 8.022], [-2.004, 2.853, 8.014], [4.013, 4.254, 8.038], [1.996, 2.841, 8.025], [-2.003, 8.5, 8.042], [0.006, 4.283, 8.065], [2.008, 8.475, 8.085], [-0.007, 11.32, 9.991], [-6.027, 7.064, 10.003], [-1.983, 1.422, 10.009], [-4.015, 5.669, 10.014], [3.994, 5.737, 10.021], [-2.02, 7.09, 10.06], [0.001, 5.692, 10.113], [1.985, 7.146, 10.207], [-0.034, 9.81, 11.916], [-2.004, 2.916, 11.951], [1.964, 2.846, 11.975], [4.04, 4.264, 11.981], [-4.061, 4.248, 11.999], [0.011, 4.326, 12.179], [-1.991, 8.336, 12.175], [1.998, 8.486, 12.337], [-0.208, 11.126, 13.93], [-4.04, 5.667, 14.003], [-2.149, 1.724, 14.039], [1.797, 1.455, 14.05], [-3.805, 8.202, 14.045], [4.039, 5.36, 14.24], [0.364, 5.088, 14.557], [2.079, 8.421, 15.002], [-1.588, 8.144, 15.458], [6.09, 5.674, 15.67], [4.073, 7.224, 15.675], [0.149, 9.739, 15.792], [-5.671, 5.173, 15.818], [2.359, 5.31, 15.87], [0.395, 6.957, 15.92], [4.471, 3.828, 16.002], [-3.577, 3.963, 16.04], [-3.216, 6.461, 16.116], [-1.672, 2.489, 16.131], [0.317, 1.062, 16.16], [2.712, 2.087, 16.175], [0.69, 3.47, 16.212], [-1.24, 4.962, 16.249], [4.409, 5.732, 17.602], [2.383, 7.159, 17.597], [-1.614, 9.933, 17.676], [0.422, 8.56, 17.815], [0.756, 5.338, 17.92], [-3.303, 8.093, 17.974], [-7.268, 5.255, 17.972], [-5.269, 3.872, 17.965], [2.739, 3.882, 17.924], [-3.295, 2.448, 17.977], [-1.254, 6.752, 17.963], [-1.294, 0.99, 18.013], [-4.919, 6.245, 18.118], [-2.908, 4.851, 18.256], [-0.862, 3.447, 18.218], [1.104, 1.972, 18.31], [-1.336, 8.504, 19.678], [2.692, 5.678, 19.625], [4.759, 4.206, 19.645], [0.762, 7.038, 19.688], [5.097, 6.624, 19.942], [1.113, 9.476, 19.992], [7.118, 5.202, 19.943], [3.099, 8.053, 19.918], [1.1, 3.811, 19.904], [-2.919, 6.634, 19.919], [3.097, 2.355, 19.902], [-0.907, 5.223, 19.909], [-6.576, 6.209, 20.19], [-2.567, 3.382, 20.173], [-0.488, 1.919, 20.202], [-4.497, 4.773, 20.186], [-2.93, 8.444, 21.558], [1.096, 5.599, 21.56], [3.085, 4.173, 21.582], [-0.928, 7.011, 21.604], [3.462, 6.56, 21.888], [-0.553, 9.399, 21.914], [5.468, 5.139, 21.892], [1.46, 7.976, 21.909], [1.455, 2.31, 21.883], [-2.555, 5.144, 21.882], [-0.55, 3.725, 21.882], [-4.565, 6.566, 21.885], [-0.166, 0.431, 22.182], [-4.179, 3.269, 22.168], [-2.186, 1.838, 22.224], [-6.194, 4.681, 22.246], [3.402, 2.696, 23.582], [-0.611, 5.533, 23.574], [1.471, 4.075, 23.588], [-2.545, 6.92, 23.588], [1.819, 6.49, 23.859], [-2.2, 9.331, 23.868], [3.825, 5.072, 23.854], [-0.191, 7.914, 23.864], [-2.193, 3.653, 23.85], [-6.206, 6.496, 23.865], [-0.187, 2.231, 23.856], [-4.202, 5.075, 23.852], [6.182, 6.065, 24.126], [2.168, 8.908, 24.13], [4.25, 7.449, 24.126], [0.237, 10.293, 24.143], [1.818, 2.637, 25.492], [-2.204, 5.478, 25.47], [-0.208, 4.039, 25.524], [-4.224, 6.877, 25.525], [0.171, 6.431, 25.806], [4.182, 3.59, 25.837], [2.187, 5.011, 25.819], [-1.836, 7.852, 25.835], [-1.831, 2.155, 25.821], [-5.848, 4.994, 25.844], [-3.838, 3.583, 25.794], [0.18, 0.741, 25.826], [4.556, 5.972, 26.115], [0.542, 8.82, 26.116], [2.548, 7.395, 26.162], [-1.466, 10.219, 26.187]]}, "structure_relaxed_in_r2scan": {"lattice_angstrom": [[8.027, 5.676, 0.0], [-8.027, 5.676, 0.0], [4.758, 0.513, 43.984]], "species": ["Ni", "Ni", "Ni", "Ni", "Ni", "Ti", "Ti", "Ni", "Ni", "Ni", "Ni", "Ni", "Ni", "Ni", "Ni", "Ni", "Ni", "Ni", "Ti", "Ti", "Ni", "Ni", "Ti", "Ti", "Ni", "Ni", "Ni", "Ni", "Ge", "Ti", "Ni", "Ni", "Ge", "Ti", "Ge", "Ge", "Ge", "Ge", "Ge", "Ni", "Ti", "Ge", "Ge", "Ge", "Ge", "Ge", "Ge", "Ge", "Ge", "Ge", "Ge", "Ge", "Ge", "Ge", "Ge", "Ge", "Ge", "Ge", "Ge", "Ge", "Ge", "Ge", "Ge", "Ge", "Ge", "Ge", "Ge", "Ge", "Ge", "Ge", "Ge", "Ge", "Ge", "Ge", "Ge", "Ge", "Ge", "Ge", "Ge", "Ge", "Ge", "Ge", "Ge", "Ge", "Ge", "Ge", "Ge", "Ge", "Ge", "Ge", "Ge", "Ge", "Ge", "Ge", "Ge", "Ge", "Ge", "Ge", "Ge", "Ge", "Ge", "Ge", "Ge", "Ge", "Ge", "Ge", "Ge", "Ge", "Ge", "Ge", "Ge", "Ge", "Ge", "Ge", "Ge", "Ge", "Ge", "Ge", "Ge", "Ge", "Ge", "Ge", "Ge", "Ge", "Ge", "Ge", "Ge", "Ge", "Ge", "Ge", "Ge", "Ge", "Ge", "Ge", "Ge", "Ge", "Ge", "Ge", "Ge", "Ge", "Ge", "Ge", "Ti", "Ge", "Ge", "Ge", "Ge", "Ni", "Ni", "Ni", "Ni", "Ni", "Ni", "Ni", "Ti", "Ni", "Ni", "Ti", "Ni", "Ni", "Ni", "Ni", "Ti", "Ti", "Ni", "Ni", "Ni", "Ni", "Ni", "Ti", "Ni", "Ti", "Ni", "Ti", "Ni", "Ti", "Ni", "Ni", "Ni", "Ni", "Ni", "Ti", "Ti", "Ni", "Ni", "Ni", "Ni", "Ni", "Ni", "Ni", "Ni", "Ni", "Ni", "Ni", "Ni", "Ti", "Ti", "Ni", "Ni", "Ni", "Ni", "Ni", "Ni", "Ti", "Ti", "Ti", "Ti", "Ni", "Ni", "Ni", "Ni", "Ni", "Ni", "Ti", "Ti", "Ni", "Ni", "Ni", "Ni", "Ni", "Ni", "Ni", "Ni", "Ni", "Ni", "Ni", "Ni", "Ti", "Ti", "Ni", "Ni", "Ni", "Ni", "Ni", "Ni", "Ti", "Ti", "Ti", "Ti", "Ni", "Ni"], "cartesian_positions_angstrom": [[1.425, 9.095, -16.508], [-0.634, 10.501, -16.487], [5.433, 6.265, -16.468], [3.393, 7.693, -16.452], [-4.247, 4.396, -16.263], [-6.264, 5.836, -16.228], [-2.25, 2.994, -16.186], [-0.251, 1.566, -16.205], [-0.227, 7.322, -16.195], [1.798, 5.832, -16.182], [-2.242, 8.645, -16.149], [3.788, 4.435, -16.122], [-3.848, 6.811, -15.972], [-1.86, 5.442, -15.92], [0.181, 3.965, -15.893], [2.125, 2.583, -15.851], [1.79, 7.65, -14.646], [5.818, 4.809, -14.669], [3.81, 6.21, -14.363], [-0.265, 8.978, -14.303], [-5.892, 4.34, -14.373], [0.045, 0.059, -14.284], [0.197, 5.872, -14.305], [-3.942, 8.521, -14.217], [-1.916, 7.091, -14.138], [-3.916, 2.933, -14.164], [-1.88, 1.495, -14.172], [2.133, 4.415, -14.158], [-3.663, 5.404, -14.125], [0.411, 2.433, -13.991], [-1.5, 3.984, -13.886], [-5.691, 6.682, -13.697], [2.223, 8.175, -12.46], [6.371, 5.35, -12.397], [-6.916, 4.946, -12.316], [3.818, 4.483, -12.164], [-1.914, 8.467, -12.202], [-2.605, 2.758, -12.199], [0.347, 4.383, -12.212], [-4.491, 4.484, -12.134], [-2.079, 5.637, -12.065], [2.213, 2.586, -11.97], [1.974, 7.148, -10.18], [-4.095, 5.541, -10.125], [-2.07, 1.479, -10.138], [0.07, 0.079, -10.094], [0.014, 5.632, -10.059], [3.954, 5.669, -10.015], [-2.054, 7.137, -10.004], [2.087, 1.453, -9.827], [2.016, 8.504, -8.084], [0.03, 9.964, -8.081], [-4.012, 4.262, -8.044], [-2.018, 2.829, -8.041], [4.021, 4.264, -8.009], [-0.017, 4.262, -8.022], [-1.982, 8.551, -8.005], [2.006, 2.903, -7.928], [2.007, 7.095, -6.02], [-2.007, 7.095, -6.02], [6.02, 7.095, -6.02], [-6.02, 7.095, -6.02], [-4.013, 5.676, -6.02], [0.0, 0.0, -6.02], [0.0, 5.676, -6.02], [4.013, 5.676, -6.02], [-4.013, 4.257, -4.013], [0.0, 9.932, -4.013], [0.0, 4.257, -4.013], [4.013, 4.257, -4.013], [-2.007, 8.514, -4.013], [2.007, 2.838, -4.013], [2.007, 8.514, -4.013], [-2.007, 2.838, -4.013], [-2.007, 7.095, -2.007], [-6.02, 7.095, -2.007], [2.007, 7.095, -2.007], [6.02, 7.095, -2.007], [-8.027, 5.676, -2.007], [4.013, 5.676, -2.007], [-4.013, 5.676, -2.007], [0.0, 5.676, -2.007], [0.0, 9.932, 0.0], [4.013, 4.257, 0.0], [-4.013, 4.257, 0.0], [0.0, 4.257, 0.0], [2.007, 2.838, 0.0], [-2.007, 2.838, 0.0], [-2.007, 8.514, 0.0], [2.007, 8.514, 0.0], [-6.02, 7.095, 2.007], [6.02, 7.095, 2.007], [-2.007, 7.095, 2.007], [2.007, 7.095, 2.007], [4.013, 5.676, 2.007], [0.0, 5.676, 2.007], [-8.027, 5.676, 2.007], [-4.013, 5.676, 2.007], [4.013, 4.257, 4.013], [0.0, 4.257, 4.013], [0.0, 9.932, 4.013], [-4.013, 4.257, 4.013], [-2.007, 2.838, 4.013], [2.007, 8.514, 4.013], [2.007, 2.838, 4.013], [-2.007, 8.514, 4.013], [6.02, 7.095, 6.02], [2.007, 7.095, 6.02], [-6.02, 7.095, 6.02], [-2.007, 7.095, 6.02], [0.0, 5.676, 6.02], [-4.013, 5.676, 6.02], [4.013, 5.676, 6.02], [0.0, 0.0, 6.02], [0.012, 9.911, 8.0], [-4.022, 4.246, 8.018], [-1.998, 2.854, 8.012], [4.014, 4.249, 8.03], [1.999, 2.837, 8.029], [-2.001, 8.507, 8.033], [0.01, 4.279, 8.062], [2.012, 8.484, 8.075], [0.005, 11.315, 9.996], [-6.013, 7.059, 10.008], [-1.967, 1.412, 9.994], [-4.002, 5.663, 10.014], [4.012, 5.731, 10.005], [-2.018, 7.094, 10.045], [0.014, 5.704, 10.097], [2.004, 7.141, 10.184], [-0.032, 9.794, 11.916], [-1.988, 2.896, 11.938], [1.984, 2.852, 11.976], [4.062, 4.26, 11.968], [-4.057, 4.21, 11.98], [0.024, 4.326, 12.162], [-1.999, 8.311, 12.171], [2.002, 8.444, 12.339], [-0.243, 11.149, 13.903], [-4.036, 5.646, 13.97], [-2.127, 1.725, 14.035], [1.819, 1.385, 14.007], [-3.816, 8.167, 14.06], [4.019, 5.33, 14.237], [0.387, 5.115, 14.525], [2.07, 8.426, 15.003], [-1.607, 8.15, 15.486], [6.068, 5.686, 15.693], [4.077, 7.203, 15.65], [0.144, 9.768, 15.762], [-5.663, 5.175, 15.805], [2.357, 5.315, 15.881], [0.375, 6.94, 15.921], [4.444, 3.839, 16.013], [-3.592, 3.954, 16.045], [-3.245, 6.447, 16.102], [-1.686, 2.513, 16.124], [0.321, 1.08, 16.145], [2.681, 2.092, 16.144], [0.675, 3.494, 16.204], [-1.252, 4.968, 16.22], [4.409, 5.737, 17.616], [2.4, 7.17, 17.575], [-1.6, 9.944, 17.666], [0.418, 8.559, 17.775], [0.767, 5.351, 17.925], [-3.275, 8.108, 17.962], [-7.265, 5.26, 17.959], [-5.273, 3.883, 17.963], [2.726, 3.875, 17.924], [-3.296, 2.449, 17.974], [-1.253, 6.735, 17.965], [-1.291, 1.003, 17.999], [-4.915, 6.264, 18.089], [-2.909, 4.848, 18.249], [-0.847, 3.469, 18.192], [1.096, 1.975, 18.295], [-1.324, 8.507, 19.675], [2.7, 5.683, 19.617], [4.76, 4.208, 19.639], [0.76, 7.044, 19.678], [5.099, 6.624, 19.939], [1.11, 9.471, 19.978], [7.121, 5.205, 19.931], [3.101, 8.057, 19.907], [1.11, 3.805, 19.903], [-2.909, 6.633, 19.909], [3.114, 2.355, 19.892], [-0.899, 5.221, 19.902], [-6.561, 6.211, 20.18], [-2.556, 3.381, 20.173], [-0.489, 1.922, 20.19], [-4.496, 4.78, 20.166], [-2.921, 8.443, 21.556], [1.104, 5.599, 21.556], [3.094, 4.173, 21.579], [-0.919, 7.011, 21.597], [3.462, 6.56, 21.888], [-0.55, 9.401, 21.912], [5.471, 5.139, 21.89], [1.462, 7.978, 21.907], [1.461, 2.31, 21.876], [-2.552, 5.145, 21.879], [-0.548, 3.723, 21.878], [-4.562, 6.564, 21.878], [-0.164, 0.435, 22.168], [-4.181, 3.275, 22.153], [-2.189, 1.838, 22.221], [-6.199, 4.682, 22.238], [3.405, 2.694, 23.58], [-0.608, 5.53, 23.572], [1.465, 4.074, 23.581], [-2.553, 6.917, 23.58], [1.816, 6.486, 23.856], [-2.2, 9.33, 23.862], [3.821, 5.07, 23.857], [-0.193, 7.91, 23.861], [-2.196, 3.65, 23.844], [-6.208, 6.493, 23.858], [-0.187, 2.228, 23.847], [-4.205, 5.072, 23.843], [6.186, 6.061, 24.126], [2.17, 8.902, 24.127], [4.243, 7.444, 24.117], [0.231, 10.289, 24.132], [1.818, 2.634, 25.486], [-2.201, 5.471, 25.465], [-0.21, 4.022, 25.527], [-4.232, 6.86, 25.527], [0.162, 6.423, 25.801], [4.177, 3.581, 25.827], [2.179, 5.007, 25.828], [-1.845, 7.846, 25.828], [-1.84, 2.15, 25.813], [-5.858, 4.985, 25.834], [-3.848, 3.576, 25.788], [0.173, 0.741, 25.823], [4.549, 5.975, 26.133], [0.532, 8.823, 26.124], [2.532, 7.386, 26.158], [-1.481, 10.21, 26.185]]}}], "notes_on_the_results": {"notes": ["at electron barriers under 0.28 eV the Fermi level is inside r²SCAN's own conduction band, whose electrons may hold the barrier up", "in its cell the two crystals have mixed, so the interface isn't abrupt: the barrier there is that of the mixed layer found, and not of the contact's own crystal and face, and the interface energy includes the heat of that reaction, as far as this thin cell and short search let it go", "the search could add or remove atoms at the chemical potentials given, as if from a reservoir, and the interface energy includes what that gained; had the two crystals been their only source, with pure elements left over, the same cells would give 1.09 J/m², or less if those elements reacted in turn"]}, "run_times": ["structure search with the learned potential PET-MAD (241 atoms): 1,421 s on 16 vCPUs (AMD EPYC).", "r²SCAN relaxation in our DFT code (241 atoms): 314 s on 60 vCPUs (Intel Xeon).", "r²SCAN single point in our DFT code (241 atoms): 2,605 s on 60 vCPUs (AMD EPYC)."]}